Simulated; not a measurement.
{"title": "Electromigration barriers: the Al adatom on Al2Lu(111)", "crystal": {"formula": "Al2Lu", "structure": "C15", "space group": "Fd-3m (227)", "r²SCAN conventional cell's edges in Å, and its angles": [7.704, 7.704, 7.704, 90.0, 90.0, 90.0]}, "face": "An ideal cut, bare and relaxed, with no search for a reconstruction or segregation. It has Al outermost. Of this plane's 4 ideal cuts it's the lowest in r²SCAN, at the exact composition. Of the 5 densest lattice planes that were compared, this has the lowest r²SCAN surface energy, as the mean of a cut's two sides. Those cuts are all between whole layers. A face with only part of its top layer wasn't among them, and can be lower.", "method": "Plane-wave PAW DFT, in a periodic slab of 60 atoms, 8.9 Å thick, with its lowest layers held, about 15 Å of vacuum and a dipole correction, at the perfect crystal's lattice at 0 K, with no spin–orbit coupling or zero-point energy. The learned potential PET-MAD proposed the starting structures, and gives none of the values. Structures and vibrations are r²SCAN's, without spin, with 0.25 eV of Gaussian smearing and k-points about 0.19 Å⁻¹ apart. Energies are single points on an interpolated mesh that is twice as fine, extrapolated from 0.15 eV of smearing to none, each with a search for lower electronic and magnetic states at 0.33 Å⁻¹. PBEsol and RPBE take those structures, scaled to their own volumes of the crystal. The smooth cutoff's middle is 360 eV in r²SCAN and 360 eV in the others. The vibrations of the saddle of hop 2 were run separately, in 2 minutes on an H100, and aren't among its listed runs.", "lab_check": "This method missed its lab check. The main method differed from 11 measured barriers of a metal's own adatom, on faces of Al, Cu, Ir, Rh and W, by 22% on average (9 too high), and gave no value for 1 more. Our limit for passing is 20%. Vacancies, formation energies and compounds' faces are unchecked.", "our_tests": "In r²SCAN, on pure metals, larger slabs moved 47 defects' easiest barriers on average by 5% of their mean size (0.29 eV at most, and 8 by over 10%), their formation energies by 10% (0.22 eV, and 22), and 39 activation energies by 4% (0.28 eV, and 7). Denser k-points moved barriers and activation energies by under 1% on average, and δD's prefactor by up to twofold. Compounds' faces weren't tested so. A search can miss a lower form or route. ", "about": "As this defect travels it carries 1 Al atom with it. A migration barrier is the highest saddle of the lowest route found on which the defect advances without end, over the lowest form that has the same atoms, which needn't lie on that route. How much it carries depends on its number too, so the activation energy adds its formation energy, with atoms taken from or given to the bulk. That is an effective energy at 300 °C, with the chemical potentials that the bulk's single defects set at the exact composition. δD is its number per area in equilibrium, with its vibrations' entropy, times its diffusion coefficient and an atom's volume, on a terrace with no steps or thermal expansion. Neither δD nor the activation energy is given where it forms for under 0.15 eV in this slab, since a face with so cheap a defect wouldn't stay as it was cut. Rates are from classical harmonic transition-state theory, with the forms in equilibrium with each other, and are poor for barriers under about 0.15 eV. All methods use r²SCAN's vibrations of all the free atoms, in which any mode under 0.7 THz counts as that, but for a saddle's unstable one. Diffusion is that of a walk on the listed hops. A hop with no prefactor of its own takes that of r²SCAN's limiting one, and a form with no vibrations of its own takes the entropy of r²SCAN's lowest. The walk's count of parallel paths can be threefold off. The temperatures stand for a working chip, an accelerated test and the hottest step in making its wiring, at zero pressure. The current's force isn't calculated here. Lengths are in Å, volumes in Å³, charges in e and moments in μB. Bader charges are rough, and are left out where the program found their basins unstable.", "search": {"about": "The potential tried the extra atom's hops, alone and in exchange with a neighbour. The defect could have at most two further misplaced atoms or empty sites, within about 5 Å, and no deeper than 1.6 Å. That width left out its displaced neighbours. It sought no saddle over 7 eV. r²SCAN screened the likely hops by single points, and refined the lowest routes by climbing-image elastic bands.", "on the potential": {"forms": 4, "elastic bands": 32}, "in r²SCAN": {"single points": 8, "relaxations": 3, "elastic bands": 2}}, "effective formation energy of its lowest form, eV": {"r²SCAN": 1.0}, "supercell": [[5.4473, -9.435, 0.0], [5.4473, 9.435, 0.0], [0.0, 0.0, 24.0]], "top layers of the clean face, in r²SCAN": {"Al": {"mean Bader charge": -0.4}, "Lu": {"mean Bader charge": 1.37}}, "forms, with energies over each method's lowest": [{"form": 1, "energy, eV": {"r²SCAN": 0.0, "PBEsol": 0.0, "RPBE": 0.0}, "in r²SCAN": {"parts": [{"part": "Al adatom", "height over the top": 1.25, "straight beneath": "Lu, 3.0 down", "neighbours": {"Lu": "1 at 2.96", "Al": "6 at 2.97"}, "Bader charge": -0.05, "moment": 0.5}], "structure": {"elements, in order": "Al16Lu8Al29Lu8", "positions": [[2.7237, 3.145, 6.5], [1.3618, 0.7863, 6.5], [4.0855, 0.7863, 6.5], [0.0, 0.0, 8.7239], [5.4473, 7.8625, 6.5], [4.0855, 5.5038, 6.5], [6.8091, 5.5038, 6.5], [2.7237, 4.7175, 8.7239], [5.4473, -1.5725, 6.5], [4.0855, -3.9313, 6.5], [6.8091, -3.9313, 6.5], [2.7237, -4.7175, 8.7239], [8.171, 3.145, 6.5], [6.8092, 0.7863, 6.5], [9.5328, 0.7863, 6.5], [5.4473, 0.0, 8.7239], [5.4473, 3.145, 8.1679], [2.7237, 1.5725, 9.2798], [2.7237, -1.5725, 8.1679], [5.4473, 6.29, 9.2798], [8.171, -1.5725, 8.1679], [5.4473, -3.145, 9.2798], [5.4473, -6.29, 8.1679], [8.171, 1.5725, 9.2798], [5.4473, 1.5782, 10.94], [6.814, 3.9339, 10.9561], [4.0807, 3.9338, 10.9562], [5.4476, 3.1441, 13.1799], [2.7466, 0.0204, 15.359], [4.0796, 2.3291, 15.3588], [1.3862, 2.345, 15.3693], [2.724, -3.1503, 10.956], [4.0807, -0.789, 10.9402], [1.3573, -0.7832, 10.9562], [2.7249, -1.572, 13.18], [5.4475, 4.7377, 15.3571], [6.7918, 7.0663, 15.357], [4.1032, 7.0663, 15.3568], [8.1708, -3.1504, 10.9562], [9.5375, -0.7833, 10.9564], [6.8141, -0.789, 10.9401], [8.17, -1.5719, 13.1801], [5.4476, -4.6897, 15.3691], [6.7804, -2.3491, 15.3597], [4.1148, -2.3491, 15.3597], [5.4473, -7.8628, 10.9593], [6.8095, -5.5036, 10.9593], [4.0852, -5.5035, 10.9594], [5.4474, -6.29, 13.1894], [8.1485, 0.0203, 15.3595], [9.5088, 2.3449, 15.3692], [6.8155, 2.3288, 15.359], [5.4476, 0.0001, 16.5917], [2.7121, 1.5794, 12.5713], [0.0002, -0.0006, 13.9107], [5.4475, 6.2901, 12.5723], [2.7245, 4.7182, 13.9105], [5.4474, -3.1584, 12.5716], [2.7232, -4.7168, 13.9105], [8.1826, 1.5793, 12.5715], [5.4474, 0.0001, 13.6308]]}}}, {"form": 2, "energy, eV": {"r²SCAN": 0.74, "PBEsol": 0.76, "RPBE": 0.49}, "in r²SCAN": {"parts": [{"part": "Al adatom", "height over the top": 2.23, "straight beneath": "Al, 4.4 down", "neighbours": {"Al": "3 at 2.76"}}]}}, {"form": 3, "energy, eV": {"r²SCAN": 0.77, "PBEsol": 0.78, "RPBE": 0.52}, "in r²SCAN": {"parts": [{"part": "Al adatom", "height over the top": 2.22, "straight beneath": "Lu, 5.0 down", "neighbours": {"Al": "3 at 2.74"}}]}}], "hops, with energies likewise": [{"hop": 1, "from form": 2, "to form": 1, "moves": ["Al goes 3.3 Å"], "saddle, eV": {"r²SCAN": 0.79, "PBEsol": 0.8, "RPBE": 0.55}, "r²SCAN Vineyard prefactor from form 1, THz": 1.7}, {"hop": 2, "from form": 3, "to form": 1, "moves": ["Al goes 3.3 Å"], "saddle, eV": {"r²SCAN": 0.86, "PBEsol": 0.86, "RPBE": 0.61}, "r²SCAN Vineyard prefactor from form 1, THz": 1.8}], "directions": {"in any direction": {"the hops in one period of r²SCAN's route, each in some orientation and sense": [1, 1], "limiting hop": {"r²SCAN": 1, "PBEsol": 1, "RPBE": 1}, "migration barrier, eV": {"r²SCAN": 0.79, "PBEsol": 0.8, "RPBE": 0.55, "spread": "0.25 eV, or 35% of their mean size"}, "activation energy, with its formation, eV": {"r²SCAN": 1.79, "PBEsol": 1.71, "RPBE": 1.51, "spread": "0.28 eV, or 17% of their mean size"}, "rates": {"r²SCAN unstable mode, i THz": 1.7, "r²SCAN Vineyard prefactor from form 1, in the fixed cell, THz": 1.7, "log10 of the passages over one such saddle each way, per second, over the number of defects in the lowest form": {"100 °C": {"r²SCAN": 1.5, "PBEsol": 1.4, "RPBE": 4.8, "spread": 3.4}, "300 °C": {"r²SCAN": 5.3, "PBEsol": 5.2, "RPBE": 7.4, "spread": 2.2}, "400 °C": {"r²SCAN": 6.3, "PBEsol": 6.2, "RPBE": 8.1, "spread": 1.9}}}, "log10 of the defect's own diffusion coefficient at 300 °C, in cm²/s": {"r²SCAN": -9.5, "PBEsol": -9.5, "RPBE": -7.3}, "log10 of δD, in cm³/s": {"100 °C": {"r²SCAN": -33.7, "PBEsol": -32.7, "RPBE": -29.9, "spread": 3.8}, "300 °C": {"r²SCAN": -25.3, "PBEsol": -24.5, "RPBE": -22.8, "spread": 2.5}, "400 °C": {"r²SCAN": -22.9, "PBEsol": -22.3, "RPBE": -20.8, "spread": 2.1}}, "limiting saddle, in r²SCAN": {"moving atoms": [{"element": "Al", "off the straight line": 0.28, "neighbours": {"Al": "2 at 2.70, 1 at 3.31"}, "Bader charge": 0.17}], "structure": {"elements, in order": "Al16Lu8Al29Lu8", "positions": [[2.7237, 3.145, 6.5], [1.3618, 0.7863, 6.5], [4.0855, 0.7863, 6.5], [0.0, 0.0, 8.7239], [5.4473, 7.8625, 6.5], [4.0855, 5.5038, 6.5], [6.8091, 5.5038, 6.5], [2.7237, 4.7175, 8.7239], [5.4473, -1.5725, 6.5], [4.0855, -3.9313, 6.5], [6.8091, -3.9313, 6.5], [2.7237, -4.7175, 8.7239], [8.171, 3.145, 6.5], [6.8092, 0.7863, 6.5], [9.5328, 0.7863, 6.5], [5.4473, 0.0, 8.7239], [5.4473, 3.145, 8.1679], [2.7237, 1.5725, 9.2798], [2.7237, -1.5725, 8.1679], [5.4473, 6.29, 9.2798], [8.171, -1.5725, 8.1679], [5.4473, -3.145, 9.2798], [5.4473, -6.29, 8.1679], [8.171, 1.5725, 9.2798], [5.4478, 1.5715, 10.9591], [6.8109, 3.9323, 10.9581], [4.0848, 3.9323, 10.959], [5.4425, 3.1422, 13.1834], [2.7337, 0.025, 15.35], [4.0872, 2.3598, 15.3928], [1.3884, 2.3551, 15.3501], [2.7239, -3.1463, 10.9565], [4.0864, -0.7874, 10.9568], [1.361, -0.7853, 10.9557], [2.7292, -1.5753, 13.1816], [5.4195, 4.7911, 15.3007], [6.8002, 7.0778, 15.3531], [4.0954, 7.092, 15.3263], [8.171, -3.1452, 10.9512], [9.536, -0.7843, 10.9516], [6.8089, -0.786, 10.9512], [8.1675, -1.5744, 13.1649], [5.4525, -4.6932, 15.3456], [6.7942, -2.3673, 15.3379], [4.109, -2.3662, 15.3455], [5.4476, -7.8636, 10.9557], [6.8085, -5.5023, 10.9568], [4.0845, -5.5028, 10.9565], [5.4476, -6.2837, 13.1817], [8.1894, 0.0009, 15.3263], [9.5295, 2.3504, 15.3532], [6.8587, 2.2981, 15.3013], [6.2417, 3.6047, 17.5811], [2.7254, 1.5737, 12.5652], [0.0089, 0.0052, 13.8908], [5.4478, 6.2911, 12.5601], [2.7217, 4.7209, 13.8784], [5.4471, -3.1451, 12.557], [2.7213, -4.7188, 13.8847], [8.172, 1.5726, 12.5601], [5.4493, -0.0033, 13.8783]]}}}}, "for reference, copper's adatom on (111), calculated alike": {"migration barrier, eV": {"r²SCAN": 0.05, "PBEsol": 0.05, "RPBE": 0.05}, "activation energy, with its formation, eV": {"r²SCAN": 0.94, "PBEsol": 0.99, "RPBE": 0.75}}, "doubts": ["Some of these results are doubtful; see the notes after them."], "notes_on_the_results": {"doubts": ["The search found other magnetic states, lower by up to 0.07 eV in r²SCAN. Their energies are used, but their structures weren't relaxed again. r²SCAN tends to overstate metals' magnetism."]}, "run_times": ["r²SCAN relaxation of the crystal, and its stresses in each functional, in the DFT code (6 atoms): 44 s on 16 vCPUs (AMD EPYC).", "r²SCAN relaxation of the clean face in the DFT code (15 atoms): 18 s on 16 vCPUs (Intel Xeon).", "r²SCAN relaxation, 3 runs (60 to 61 atoms): 16 to 28 s each on 16 vCPUs (AMD EPYC).", "r²SCAN single point, with a search for lower electronic states, in the DFT code, 6 runs (60 to 61 atoms): 122 to 896 s each on 16 vCPUs (AMD EPYC, Intel Xeon).", "PBEsol single point, with a search for lower electronic states, in the DFT code, 6 runs (60 to 61 atoms): 54 to 376 s each on 16 vCPUs (AMD EPYC, Intel Xeon).", "RPBE single point, with a search for lower electronic states, in the DFT code, 6 runs (60 to 61 atoms): 61 to 229 s each on 16 vCPUs (AMD EPYC, Intel Xeon).", "r²SCAN vibrations in the DFT code (60 atoms): 284 s on 16 vCPUs (AMD EPYC).", "search for forms and paths on a learned potential (61 atoms): 135 s on 16 vCPUs (Intel Xeon).", "r²SCAN single points on proposed structures in the DFT code, 2 runs (61 atoms): 63 to 86 s each on 16 vCPUs (AMD EPYC, Intel Xeon).", "r²SCAN climbing-image elastic band in the DFT code, 2 runs (61 atoms): 21 to 24 s each on one H100.", "r²SCAN relaxation (61 atoms): 9 s on one H100.", "r²SCAN vibrations in the DFT code (61 atoms): 61 s on one H100.", "r²SCAN vibrations, for some of the atoms, in the DFT code, 2 runs (61 atoms): 1,729 to 2,478 s each on 16 vCPUs (Intel Xeon)."]}